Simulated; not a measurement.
{"formula": "CuNb3O8", "space_group": "P2_1/c", "property": "spin–orbit splittings at the band edges", "method": {"name": "r²SCAN with spin–orbit coupling", "program": "dft", "known_error": "In our tests on 11 semiconductors with no atom heavier than tellurium, r²SCAN's split-off energies were typically 5% under the measured ones (in Carrier and Wei, arXiv:cond-mat/0403409), while its gaps are usually too narrow, and its spin splittings have had only one test against measurement (Sakano et al., arXiv:1205.3005)."}, "notes": ["The bands, and so the gap, were made self-consistent with spin–orbit coupling, with no atom moved.", "The crystal has an inversion, which with time reversal keeps every level twofold, so no band's spins are split.", "Coordinates of k are in the reciprocal axes of the conventional cell.", "The remaining notes are on the crystal's structure and ground state.", "r²SCAN binds monovalent Cu in oxides too weakly against divalent Cu and the metal, by about 0.1 eV for each Cu atom in our test against measurement. So it makes Cu₂O unstable against CuO and Cu, though the real one is stable.", "r²SCAN puts Cu's and Ag's filled d levels too high, so such a compound's gap is typically 0.8 to 1.5 eV too narrow, and can close."], "values": {"r²SCAN_gap_without_the_coupling_eV": 0.85, "r²SCAN_gap_with_the_coupling_eV": 0.83, "valence_top_at": "zone-boundary point k = (0.5, 0.5, −0.5)", "conduction_bottom_at": "near k = (0, 0.27, 0)", "valence_spin_splitting_meV": 0, "valence_spin_splitting_coefficient_α_eV_Å": 0, "conduction_spin_splitting_meV": 0, "conduction_spin_splitting_coefficient_α_eV_Å": 0}, "measured": ["Measured: band gap 1.3 eV (300 K)."], "structure": {"cell": {"a": 7.523, "b": 5.047, "c": 15.314, "beta": 107.36}, "sites": [["Cu", "4e", 0.2407, 0.244, 0.0801], ["Nb", "4e", 0.0164, 0.7448, 0.1645], ["Nb", "4e", 0.2479, 0.7494, 0.4242], ["Nb", "4e", 0.4912, 0.2378, 0.3323], ["O", "4e", 0.0032, 0.0692, 0.0987], ["O", "4e", 0.085, 0.581, 0.7844], ["O", "4e", 0.1475, 0.0734, 0.4527], ["O", "4e", 0.2349, 0.6025, 0.155], ["O", "4e", 0.2782, 0.078, 0.8452], ["O", "4e", 0.3507, 0.6028, 0.5388], ["O", "4e", 0.416, 0.0725, 0.2182], ["O", "4e", 0.4585, 0.5736, 0.8995]], "relaxed_in": "r²SCAN", "starting_structure": "a calculated one from the Materials Project"}, "ground_state": {"method": "r²SCAN", "program": "dft", "energy_above_hull_meV_per_atom": 18, "magnetic_order": "none"}, "notes_on_the_results": {"notes": ["Without the coupling, neither edge is a threefold level that lies clear of the other bands, so no split-off energy is given."]}, "run_times": {"this_property": ["r²SCAN+SOC single point with band energies (48 atoms, 36 k-points, with a search for the band edges): 99 min on 16 vCPUs (AMD EPYC)."]}}